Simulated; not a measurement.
{"formula": "Nb6CrRh", "space_group": "I4/mmm", "property": "optical response and colour of a metal", "method": {"name": "r²SCAN", "program": "dft", "known_error": "In our tests on 21 metals, its reflectance near 633 nm missed the measured one by 4 percentage points in the median, but by 19 to 28 in copper, TiN and AuAl₂, and in an earlier test by 38 in VN."}, "notes": ["The spectrum is that of independent particles, without local fields or spin–orbit coupling. The free electrons' damping isn't calculated, but taken as 0.1 eV. The transitions between bands are smeared by 0.1 eV, and their lifetimes, which would smooth peaks and dips, are left out.", "A reflectance is a flat surface's at normal incidence, and the colour is that of its mirror reflection in daylight. They and ε are means over polarisations. The film is free-standing and has that mean ε, and the sunlight is AM1.5G. The sphere is far smaller than the wavelength, and a value for a range is a mean over photon energy.", "The lowest plasmon is taken as the first energy at which ε₁ rises through zero with an ε₂ under 2, or under 5 if that zero is sharp. The strongest peak of energy loss can lie far higher. Over 8 eV ε₁ often grazes zero, so the plasmon can be many eV wide, and another zero could have counted. Its energy hasn't been tested against measurement.", "The remaining notes are on the crystal's structure and ground state.", "r²SCAN puts the magnetic metals Cr, Fe and Co too low in energy beside many of their compounds, so one that has been made can seem unstable, most of all where that element is among its competing phases."], "structure": {"cell": {"a": 4.546, "c": 12.914}, "sites": [["Nb", "4e", 0, 0, 0.2471], ["Nb", "8g", 0, 0.5, 0.121], ["Cr", "2a", 0, 0, 0], ["Rh", "2b", 0, 0, 0.5]], "relaxed_in": "r²SCAN", "starting_structure": "a calculated one from the Alexandria database"}, "values": {"unscreened_plasma_energy_of_free_electrons_eV": 5.35, "least_unscreened_plasma_energy_over_polarisations_eV": 4.11, "polarisation_of_plasmon_and_onset": "across c", "lowest_plasmon_eV": 11.54, "interband_onset_eV": null, "reflectance_percent": {"450 nm": 59, "550 nm": 61, "633 nm": 67, "650 nm": 68}, "permittivity_at_633_nm": {"ε1": -12, "ε2": 27}, "interband_ε2": {"0.5 eV": 110, "0.75 eV": 83, "1 eV": 66, "1.25 eV": 50, "1.5 eV": 42, "2 eV": 26, "3 eV": 20, "5 eV": 17}, "plasmonic_quality_−ε1/ε2_at_633_nm": 0.44, "colour_CIELAB": {"L*": 83, "a*": 3, "b*": 3, "C*": 4}, "sunlight_absorbed_by_an_opaque_piece_percent": 31, "daylight_through_a_10_nm_film_percent": 17, "width_of_hyperbolic_range_eV": 0.0, "absorption_of_a_small_sphere_in_water_um2_per_um3": {"400 to 700 nm": 11, "700 to 1350 nm": 2.9}, "mean_interband_ε2_from_800_to_2500_nm": 67}, "ground_state": {"method": "r²SCAN", "program": "dft", "energy_above_hull_meV_per_atom": 109, "magnetic_order": "none"}, "notes_on_the_results": {"notes": ["The free electrons' plasma energy is 5.35 eV (5.9 across c and 4.1 along c). The plasmon is given for light polarised across c, where the crystal conducts best. With the transitions between bands, the lowest plasmon lies at 11.54 eV, where that polarisation's ε₁ rises through zero and ε₂, with the free electrons' part, is 1.8.", "For light polarised across c, the ε₂ of the transitions between bands is already over 1 at 0.3 eV, the lowest energy that is looked at, so no onset is given. A clear window, in which it stays under 1 just above the plasmon, is looked for only where the plasmon lies under 5 eV.", "At 633 nm, depending on the polarisation, it reflects 69% across c and 64% along c, a contrast of 5 points.", "The absorption of a small sphere of it in water has no strong, clear peak between 0.5 and 5 eV, but rises to 30 μm² per μm³ by 5 eV. The sphere's plasmon needs ε₁ near −3.5 and a small ε₂.", "From 4.11 eV to 4.28 eV, ε₁ is negative for one polarisation and positive for another. But to count as hyperbolic it has to be larger in size than ε₂ in both, and no such range is 0.05 eV wide. Within that stretch it comes nearest at 4.20 eV, where ε is −1.2 + 16i across c and 0.86 + 17i along c."]}, "run_times": {"this_property": ["r²SCAN single point with independent-particle optics (8 atoms, 512 k-points, 137 bands, k·p interpolation between the k-points): 2.8 min on 4 vCPUs (Intel Xeon)."]}}